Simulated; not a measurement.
{"material": "amorphous SiO₂/largely crystalline HfO₂ with an oxide layer of 50% La and 50% Nb, at 10.9×10¹⁴ cations/cm²", "family": "thinner and thicker dipole layers between amorphous silica and largely crystalline hafnia", "design": {"dopant": "La", "codopant": "Nb", "share": 50, "cations": 12}, "added_cations_1e14_per_cm2": {"La": 5.44, "Nb": 5.44}, "method": "Learned potentials made this structure. NEP89 quenched the two films, and PET-MAD relaxed them, and then, with every mass set to 25 u, melted the middle of the stack at 5000 K, held it at 3200 K for 4.5 ps, cooled it to 1400 K in 9 ps and then to 100 K, and relaxed it. r²SCAN at 500 eV (PAW, Γ point, dipole correction) then relaxed it for up to 12 steps, towards 0.12 eV/Å. Atoms tagged 0 stayed where the potentials put them, and those tagged 2 moved as one body. The undoped stacks' and crystalline oxides' values were calculated beforehand in the DFT code, with the same PAW files. A threshold shift is the vacuum step of a blank, which is the same stack with a layer of HfO₂, less this stack's. The blank's layer has as many cations as this one. What HSE06 adds to the blank is taken from a blank with eight. No cell was tested for whether bonds still join the silica to the hafnia.", "check_against_measurements": "At this dose the method failed its check. With La, Al and Y, mean shifts from the blank were 0.37 V off, where predicting no shift gives 0.29, though the three came out in the measured order. From the stack with no layer, which wasn't the check's zero, they were 0.20 V off. The measured values were interpolated or scaled from other doses, and the other elements and quantities are unchecked at this one. Measured with La alone, in other stacks: −55 mV for each 10¹⁴/cm² (Suarez-Segovia et al., IEEE Electron Device Letters), and −0.35 V from a cap of unknown dose (Sato et al., VLSI Symposium 2008). No measured shift was compared for Nb.", "limits": "There is no silicon channel, gate metal or fixed charge, and the layer was put at the interface by hand. The potentials have no explicit long-range electrostatics. PET-MAD's energies favour large dipoles more than r²SCAN's do, so it probably exaggerates differences between layers. The slab's free faces can set its gap. The melt's height is fixed by an assumed volume for each oxide, which the added thickness mostly repeats.", "note": "This is one small glass. Its step scatters from glass to glass by 0.6 to 1.2 V, depending on the layer, so only the mean of many is a prediction. A state's shares are as the DFT code divides it among the atoms, and another division would give other shares.", "zero_of_the_shifts": "The blank only adds HfO₂ to HfO₂, which should shift nothing, yet its vacuum step lies 0.41 ± 0.05 V from that of the stack with no layer, for an unknown cause. So the zero of these shifts is unsure by about that much, and those from the blank were mostly more negative than the measured ones.", "threshold_shift_of_all_cells_V": {"mean": -0.447, "standard_error": 0.075, "cells": 128, "mean_from_the_stack_with_no_layer": -0.037}, "r2SCAN": {"vacuum_step_hafnia_less_silica_eV": -1.7, "slab_gap_eV": 3.201, "highest_filled_state_shares": {"O": 0.95, "Si": 0.0, "Hf": 0.03, "Nb": 0.01, "La": 0.01}, "lowest_empty_state_shares": {"O": 0.3, "Si": 0.0, "Hf": 0.06, "Nb": 0.63, "La": 0.01}, "threshold_shift_V": 0.557, "largest_force_left_eV_per_angstrom": 0.097, "dopants": {"La": {"effective_coordination_number": 5.38, "oxygen_bond_angstrom": 2.424, "share_of_its_oxygens_on_Si": 0.19, "share_of_its_oxygens_on_Hf": 0.46}, "Nb": {"effective_coordination_number": 4.98, "oxygen_bond_angstrom": 1.949, "share_of_its_oxygens_on_Si": 0.1, "share_of_its_oxygens_on_Hf": 0.52}}, "Si_O_Si_bridges": 43, "oxygens_on_one_Si": 10, "O_O_bonds": 0}, "structure_from_the_learned_potentials": {"cell_angstrom": [10.5, 10.5, 31.0], "elements": "O O O O O O Si O Si Si Si O O O O O Si Si Si O O O O O O Si Si Si O O O Si O O O O Si O O O O Si O O O O Si Si O O Si Si O O Si O O O O O Si Si Si Si O O O Si O O O Si O O Hf O O Hf O Hf O O O Hf O Hf O O O O Hf O Hf Hf Hf Hf O O O O O O Hf O O O Hf O Hf O O O O Hf O O Hf Hf O O O Hf O O Hf O Hf O O O Hf Hf O O O Hf Hf O O O O Hf O O O O Nb O O O O O O La O O La O O La Nb Nb Nb La O La O O O O O La O O O O Nb O Nb O", "tags": "101110011011010001010010011000100001011110010000100011110011111001010101211122122221221112212111211211222111121122221212211221122111221221112221111111111111111111111111111111111111", "positions_angstrom": [[7.891, 2.695, 9.549], [5.072, 6.774, 6.334], [4.442, 7.017, 9.766], [7.775, 4.192, 11.601], [1.521, 8.615, 12.103], [7.881, 7.636, 5.997], [1.552, 8.604, 6.339], [6.056, 8.61, 10.786], [3.22, 5.925, 9.518], [4.148, 9.952, 6.172], [8.372, 0.104, 11.498], [2.937, 7.16, 13.801], [2.979, 3.093, 6.241], [3.635, 2.443, 11.826], [3.766, 5.393, 8.064], [9.77, 1.144, 8.429], [4.413, 2.364, 6.473], [5.886, 9.257, 12.272], [8.202, 1.289, 8.832], [3.36, 4.76, 10.614], [1.189, 4.68, 7.823], [5.832, 3.13, 6.165], [1.211, 0.726, 12.171], [2.469, 7.542, 7.204], [9.342, 5.638, 5.276], [1.766, 8.3, 13.687], [4.621, 1.255, 11.411], [9.357, 4.074, 5.722], [6.7, 7.83, 8.188], [0.802, 9.751, 7.203], [1.595, 6.342, 9.534], [0.252, 5.694, 8.684], [4.373, 0.968, 5.624], [9.897, 6.681, 7.684], [2.63, 5.498, 5.741], [7.105, 6.264, 10.16], [3.447, 0.871, 8.626], [8.593, 1.69, 11.865], [0.83, 9.892, 9.809], [5.071, 4.541, 12.705], [9.027, 6.292, 12.124], [7.42, 2.819, 6.445], [1.883, 1.278, 8.443], [0.473, 7.612, 14.404], [0.444, 3.66, 5.635], [4.423, 2.023, 8.061], [1.805, 4.212, 6.366], [0.62, 0.262, 8.442], [7.274, 10.056, 12.498], [3.784, 10.035, 7.765], [9.432, 7.019, 6.144], [6.34, 7.835, 6.611], [4.747, 10.436, 12.343], [9.643, 5.213, 9.794], [6.043, 7.419, 9.686], [2.034, 9.686, 14.514], [8.34, 2.939, 5.036], [7.462, 1.465, 7.378], [5.735, 6.481, 15.486], [3.947, 0.592, 10.108], [3.731, 4.059, 12.014], [8.404, 5.569, 10.85], [2.666, 3.577, 14.56], [3.541, 6.37, 6.789], [8.438, 3.956, 7.121], [7.898, 0.102, 9.901], [2.795, 9.296, 5.467], [7.526, 2.679, 11.114], [5.598, 9.187, 6.047], [9.66, 9.697, 11.737], [0.24, 7.899, 5.6], [0.736, 9.872, 11.42], [7.62, 3.222, 23.945], [6.347, 3.186, 15.943], [1.957, 6.679, 21.93], [5.761, 6.558, 20.656], [7.619, 10.223, 23.946], [3.781, 1.468, 24.442], [3.309, 2.992, 20.2], [1.116, 6.717, 25.538], [7.664, 1.47, 25.903], [10.148, 6.719, 24.144], [10.147, 3.219, 24.146], [4.438, 4.942, 20.142], [2.411, 4.968, 25.914], [1.116, 3.217, 25.538], [5.735, 3.534, 20.986], [8.761, 1.415, 22.351], [8.631, 2.914, 20.236], [7.663, 4.97, 25.901], [6.37, 3.217, 25.532], [3.565, 8.545, 22.282], [9.033, 4.968, 24.43], [2.05, 3.324, 21.875], [4.761, 1.579, 20.612], [10.197, 1.518, 20.293], [10.47, 1.468, 25.958], [7.932, 1.38, 17.536], [4.18, 8.304, 18.775], [5.224, 1.467, 25.964], [6.224, 9.708, 20.106], [3.212, 2.052, 14.516], [1.116, 10.217, 25.538], [10.469, 4.969, 25.96], [2.37, 6.721, 23.956], [0.318, 1.807, 18.387], [1.5, 1.084, 14.081], [8.642, 6.997, 20.197], [7.438, 10.188, 21.87], [10.146, 10.218, 24.147], [6.267, 9.14, 17.39], [0.992, 1.523, 21.934], [4.894, 10.218, 24.151], [6.37, 6.717, 25.531], [2.411, 1.471, 25.915], [5.223, 8.467, 25.963], [7.514, 10.183, 18.465], [9.034, 1.468, 24.43], [3.49, 1.523, 22.33], [2.368, 3.222, 23.955], [7.621, 6.722, 23.945], [7.471, 6.852, 21.798], [0.785, 10.223, 20.202], [2.411, 8.47, 25.912], [3.783, 8.468, 24.441], [0.967, 8.426, 21.9], [9.995, 8.617, 20.275], [5.223, 4.968, 25.963], [7.662, 8.469, 25.9], [3.304, 6.898, 20.427], [2.112, 10.268, 21.791], [7.494, 3.049, 21.848], [10.469, 8.467, 25.96], [4.894, 3.218, 24.151], [6.177, 8.491, 22.182], [6.37, 10.217, 25.532], [9.034, 8.468, 24.43], [8.248, 4.979, 22.14], [9.205, 9.04, 18.293], [8.787, 8.524, 22.203], [4.895, 6.717, 24.149], [3.781, 4.967, 24.442], [2.368, 10.224, 23.956], [3.489, 4.931, 22.189], [6.238, 1.294, 21.932], [2.56, 6.563, 16.81], [2.472, 7.386, 18.499], [4.161, 8.438, 15.94], [8.113, 8.774, 15.394], [0.802, 3.353, 20.209], [8.69, 10.441, 20.272], [5.653, 0.005, 15.303], [2.781, 5.054, 18.9], [10.281, 9.161, 16.184], [6.063, 2.02, 11.289], [8.971, 4.458, 14.681], [9.669, 2.775, 16.366], [0.864, 5.082, 21.972], [0.796, 7.121, 19.548], [0.057, 5.431, 13.56], [6.267, 8.836, 15.383], [6.605, 3.068, 17.723], [3.865, 6.667, 15.415], [6.738, 4.782, 14.215], [1.068, 3.255, 14.8], [9.649, 4.992, 19.532], [1.843, 8.94, 17.73], [5.448, 4.339, 18.488], [3.671, 10.282, 20.42], [2.887, 2.132, 17.469], [5.598, 1.48, 18.709], [4.039, 10.399, 17.254], [2.454, 4.287, 13.041], [0.602, 4.311, 17.562], [5.758, 8.237, 13.495], [10.438, 0.773, 15.248], [4.779, 8.409, 20.734], [8.176, 4.096, 17.843], [1.882, 3.279, 18.459], [3.522, 4.661, 15.357]]}, "structure_after_r2SCAN": {"cell_angstrom": [10.5, 10.5, 31.0], "elements": "O O O O O O Si O Si Si Si O O O O O Si Si Si O O O O O O Si Si Si O O O Si O O O O Si O O O O Si O O O O Si Si O O Si Si O O Si O O O O O Si Si Si Si O O O Si O O O Si O O Hf O O Hf O Hf O O O Hf O Hf O O O O Hf O Hf Hf Hf Hf O O O O O O Hf O O O Hf O Hf O O O O Hf O O Hf Hf O O O Hf O O Hf O Hf O O O Hf Hf O O O Hf Hf O O O O Hf O O O O Nb O O O O O O La O O La O O La Nb Nb Nb La O La O O O O O La O O O O Nb O Nb O", "tags": "101110011011010001010010011000100001011110010000100011110011111001010101211122122221221112212111211211222111121122221212211221122111221221112221111111111111111111111111111111111111", "positions_angstrom": [[7.89, 2.698, 9.543], [5.072, 6.774, 6.334], [4.427, 7.032, 9.746], [7.762, 4.23, 11.571], [1.466, 8.75, 12.17], [7.881, 7.636, 5.997], [1.552, 8.604, 6.339], [6.018, 8.608, 10.811], [3.215, 5.929, 9.517], [4.148, 9.952, 6.172], [8.315, 0.135, 11.499], [2.801, 7.338, 13.902], [2.979, 3.093, 6.241], [3.593, 2.467, 11.899], [3.766, 5.393, 8.064], [9.77, 1.144, 8.429], [4.413, 2.364, 6.473], [5.832, 9.291, 12.282], [8.202, 1.289, 8.832], [3.354, 4.761, 10.61], [1.189, 4.68, 7.823], [5.832, 3.13, 6.165], [1.093, 0.855, 12.196], [2.469, 7.542, 7.204], [9.342, 5.638, 5.276], [1.637, 8.473, 13.766], [4.583, 1.302, 11.424], [9.357, 4.074, 5.722], [6.7, 7.83, 8.188], [0.802, 9.751, 7.203], [1.592, 6.347, 9.524], [0.252, 5.694, 8.684], [4.373, 0.968, 5.624], [9.897, 6.681, 7.684], [2.63, 5.498, 5.741], [7.086, 6.28, 10.144], [3.447, 0.871, 8.626], [8.526, 1.72, 11.87], [0.815, 9.934, 9.836], [5.015, 4.588, 12.728], [9.022, 6.367, 12.055], [7.42, 2.819, 6.445], [1.883, 1.278, 8.443], [0.323, 7.796, 14.455], [0.444, 3.66, 5.635], [4.423, 2.023, 8.061], [1.805, 4.212, 6.366], [0.62, 0.262, 8.442], [7.222, 10.084, 12.499], [3.784, 10.035, 7.765], [9.432, 7.019, 6.144], [6.34, 7.835, 6.611], [4.708, 10.478, 12.344], [9.63, 5.208, 9.772], [6.027, 7.434, 9.688], [1.844, 9.888, 14.569], [8.34, 2.939, 5.036], [7.462, 1.465, 7.378], [5.57, 6.67, 15.642], [3.909, 0.636, 10.123], [3.676, 4.092, 12.039], [8.392, 5.59, 10.818], [2.522, 3.752, 14.601], [3.541, 6.37, 6.789], [8.438, 3.956, 7.121], [7.866, 0.11, 9.898], [2.795, 9.296, 5.467], [7.486, 2.719, 11.099], [5.598, 9.187, 6.047], [9.611, 9.747, 11.746], [0.24, 7.899, 5.6], [0.68, 9.977, 11.444], [7.287, 3.581, 24.037], [6.064, 3.413, 16.091], [1.659, 7.039, 21.997], [5.52, 6.899, 20.75], [7.286, 10.582, 24.038], [3.448, 1.827, 24.534], [3.009, 3.36, 20.298], [0.783, 7.076, 25.63], [7.331, 1.829, 25.995], [9.815, 7.078, 24.236], [9.814, 3.578, 24.238], [4.199, 5.301, 20.254], [2.078, 5.327, 26.006], [0.783, 3.576, 25.63], [5.41, 3.875, 21.163], [8.457, 1.762, 22.442], [8.313, 3.246, 20.302], [7.33, 5.329, 25.993], [6.038, 3.576, 25.624], [3.26, 8.896, 22.387], [8.7, 5.328, 24.522], [1.737, 3.702, 21.965], [4.465, 1.956, 20.694], [9.924, 1.859, 20.369], [10.137, 1.827, 26.05], [7.714, 1.68, 17.666], [3.954, 8.615, 18.843], [4.891, 1.826, 26.056], [6.048, 9.921, 20.172], [3.034, 2.212, 14.655], [0.784, 10.576, 25.63], [10.136, 5.328, 26.052], [2.037, 7.08, 24.048], [0.069, 2.156, 18.491], [1.322, 1.275, 14.111], [8.41, 7.335, 20.306], [7.173, 10.52, 21.947], [9.813, 10.576, 24.239], [6.043, 9.48, 17.424], [0.699, 1.888, 22.008], [4.561, 10.577, 24.243], [6.037, 7.076, 25.623], [2.078, 1.83, 26.007], [4.89, 8.826, 26.055], [7.306, 10.452, 18.546], [8.701, 1.827, 24.522], [3.19, 1.863, 22.413], [2.036, 3.581, 24.047], [7.288, 7.081, 24.037], [7.202, 7.196, 21.88], [0.55, 10.574, 20.286], [2.078, 8.829, 26.004], [3.45, 8.826, 24.533], [0.674, 8.795, 22.023], [9.764, 8.951, 20.37], [4.89, 5.327, 26.055], [7.33, 8.828, 25.992], [3.079, 7.271, 20.544], [1.842, 10.626, 21.884], [7.2, 3.388, 21.934], [10.136, 8.826, 26.052], [4.562, 3.577, 24.243], [5.868, 8.838, 22.308], [6.038, 10.576, 25.624], [8.701, 8.827, 24.522], [7.94, 5.321, 22.232], [9.004, 9.333, 18.373], [8.491, 8.873, 22.308], [4.562, 7.076, 24.241], [3.448, 5.326, 24.534], [2.036, 10.583, 24.048], [3.181, 5.301, 22.282], [5.96, 1.607, 21.958], [2.422, 6.819, 16.917], [2.273, 7.673, 18.604], [4.006, 8.684, 15.96], [7.935, 8.978, 15.489], [0.506, 3.729, 20.285], [8.461, 10.769, 20.364], [5.518, 0.232, 15.242], [2.542, 5.426, 19.024], [10.092, 9.382, 16.214], [6.011, 2.078, 11.245], [8.78, 4.656, 14.734], [9.481, 3.022, 16.421], [0.569, 5.437, 22.089], [0.598, 7.447, 19.714], [-0.059, 5.588, 13.604], [6.089, 9.064, 15.422], [6.397, 3.34, 17.854], [3.709, 6.87, 15.535], [6.536, 4.966, 14.339], [0.907, 3.484, 14.809], [9.356, 5.319, 19.559], [1.604, 9.187, 17.777], [5.249, 4.619, 18.662], [3.459, 10.592, 20.535], [2.634, 2.409, 17.643], [5.355, 1.757, 18.832], [3.856, 10.673, 17.247], [2.386, 4.365, 13.038], [0.393, 4.634, 17.613], [5.689, 8.32, 13.548], [10.263, 1.007, 15.284], [4.517, 8.769, 20.85], [7.966, 4.397, 17.862], [1.637, 3.608, 18.568], [3.35, 4.877, 15.378]]}, "run_times": ["melt and quench of 2 cells with the learned potential PET-MAD, 64 runs (180 atoms): 2,250 to 5,180 s each on 4 vCPUs (AMD EPYC, Intel Xeon).", "r²SCAN relaxation, 128 runs (180 atoms): 137 to 967 s each on 16 vCPUs (AMD EPYC, Intel Xeon).", "HSE06 single point, 4 runs (180 atoms): 591 to 1,078 s each on 16 vCPUs (AMD EPYC, Intel Xeon)."]}